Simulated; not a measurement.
{"formula": "Rb2CrI2Cl2", "space_group": "Cmce", "property": "electric field gradients and quadrupole couplings", "method": {"name": "r²SCAN+U+rVV10 (U = 1 eV on Cr)", "program": "dft", "known_error": "In our tests on 74 crystals, none a known magnet or with a U, 83 quadrupole couplings lay typically 10% from the measured ones, but small ones can be far off, and in four salts with nearly degenerate d orbitals Fe's Mössbauer splittings were mostly 1.6 to 3 times too large."}, "notes": ["The gradients are for atoms at rest. Vzz is the tensor's principal value of largest size. A coupling is the size of eQVzz/h, for the isotope's tabulated quadrupole moment Q (Stone, IAEA, INDC(NDS)-0833, 2021).", "Spin–orbit coupling is left out, which can move the gradients at and beside I. In our tests it moved some heavy elements' by next to nothing, and Bi's in Bi₂Se₃ by over half.", "The gradients are those of the magnetic state, whose order, uneven filling of the orbitals or slight distortion can give a site a gradient or an asymmetry that the structure's symmetry forbids. Where it makes a site's atoms differ, the largest is given. An NQR line leaves out the hyperfine field of that order, which would split it.", "The remaining notes are on the crystal's structure and ground state.", "In our tests on five chlorides and bromides, the gap in r²SCAN with a U was up to 1.5 eV too narrow.", "r²SCAN+U+rVV10 can choose the wrong magnetic order, or give one to a crystal that really has none."], "caution": "The crystal's structure or ground state is in some doubt; see the notes after the results.", "structure": {"cell": {"a": 17.417, "b": 7.324, "c": 7.324}, "sites": [["Rb", "8d", 0.3733, 0, 0], ["Cr", "4a", 0, 0, 0], ["I", "8d", 0.162, 0, 0], ["Cl", "8f", 0, 0.2311, 0.2311]], "relaxed_in": "r²SCAN+U+rVV10 (U = 1 eV on Cr)", "starting_structure": "a calculated one from the Materials Project"}, "values": {"sites": {"Rb": {"Vzz_1e21_V_per_m2": 1.04, "asymmetry": 0.0, "isotope": "87Rb", "quadrupole_coupling_size_MHz": 3.36, "highest_NQR_line_MHz": 1.68}, "Cr": {"Vzz_1e21_V_per_m2": -4.15, "asymmetry": 0.22, "isotope": "53Cr", "quadrupole_coupling_size_MHz": 15.0, "highest_NQR_line_MHz": 7.58}, "I": {"Vzz_1e21_V_per_m2": 24.2, "asymmetry": 0.15, "isotope": "127I", "quadrupole_coupling_size_MHz": 403, "highest_NQR_line_MHz": 120}, "Cl": {"Vzz_1e21_V_per_m2": 10.5, "asymmetry": 0.24, "Vzz_axis": "towards a neighbouring Cr", "isotope": "35Cl", "quadrupole_coupling_size_MHz": 20.8, "highest_NQR_line_MHz": 10.5}}}, "ground_state": {"method": "r²SCAN+U+rVV10", "program": "dft", "energy_above_hull_meV_per_atom": 0, "magnetic_order": "ferromagnetic", "kind_of_order_is_decided_in_this_method": false}, "notes_on_the_results": {"notes": ["By Löwdin's projections, Cl's p orbital along the axis of Vzz holds 1.77 electrons, and the two across it 1.94 each on average. These counts move charge from anions to cations, so they compare only between sites with like neighbours, and to about 0.03 electron. In our tests an imbalance of under 0.2 electron followed the gradient poorly.", "The remaining notes are on the crystal's structure and ground state.", "Learned potentials relaxed some other structures of this formula and put them higher, and DFT didn't calculate them, so one may still be lower.", "The magnetic order is undecided, since the lowest states are too close to rank with confidence.", "The gap depends on the order: in r²SCAN+U+rVV10 and on the same k-points, another state, with opposed spins and no net moment, has a gap that is 0.09 eV wider.", "The electrons with a U may settle in several states, and this is the lowest that a search found in this cell."]}, "run_times": {"this_property": ["r²SCAN+U+rVV10 single point with electric field gradients (14 atoms, 96 k-points, spin-polarised): 73 s on 16 vCPUs (Intel Xeon).", "r²SCAN+U+rVV10 single point (14 atoms, 96 k-points, spin-polarised): 81 s on 16 vCPUs (Intel Xeon).", "Together these used 41 vCPU-minutes."]}}